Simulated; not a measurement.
{"formula": "Sc5NiRh4", "space_group": "P4/mmm", "property": "optical response and colour of a metal", "method": {"name": "r²SCAN", "program": "dft", "known_error": "In our tests on 21 metals, its reflectance near 633 nm missed the measured one by 4 percentage points in the median, but by 19 to 28 in copper, TiN and AuAl₂, and in an earlier test by 38 in VN."}, "notes": ["The spectrum is that of independent particles, without local fields or spin–orbit coupling. The free electrons' damping isn't calculated, but taken as 0.1 eV. The transitions between bands are smeared by 0.1 eV, and their lifetimes, which would smooth peaks and dips, are left out.", "A reflectance is a flat surface's at normal incidence, and the colour is that of its mirror reflection in daylight. They and ε are means over polarisations. The film is free-standing and has that mean ε, and the sunlight is AM1.5G. The sphere is far smaller than the wavelength, and a value for a range is a mean over photon energy. The dip is the lowest clear local minimum from 390 to 750 nm, and its place is only rough.", "The lowest plasmon is taken as the first energy at which ε₁ rises through zero with an ε₂ under 2, or under 5 if that zero is sharp. The strongest peak of energy loss can lie far higher. Over 8 eV ε₁ often grazes zero, so the plasmon can be many eV wide, and another zero could have counted. Its energy hasn't been tested against measurement."], "values": {"unscreened_plasma_energy_of_free_electrons_eV": 4.35, "least_unscreened_plasma_energy_over_polarisations_eV": 3.91, "polarisation_of_plasmon_and_onset": "along c", "lowest_plasmon_eV": 11.2, "interband_onset_eV": null, "reflectance_percent": {"450 nm": 30, "550 nm": 41, "633 nm": 57, "650 nm": 58}, "permittivity_at_633_nm": {"ε1": -5.5, "ε2": 9.9}, "dip_in_reflectance": {"wavelength_nm": 440, "reflectance_percent": 29}, "interband_ε2": {"0.5 eV": 92, "0.75 eV": 45, "1 eV": 30, "1.25 eV": 22, "1.5 eV": 15, "2 eV": 9.1, "3 eV": 7.2, "5 eV": 13}, "plasmonic_quality_−ε1/ε2_at_633_nm": 0.55, "colour_CIELAB": {"L*": 71, "a*": 10, "b*": 16, "C*": 20}, "sunlight_absorbed_by_an_opaque_piece_percent": 41, "daylight_through_a_10_nm_film_percent": 48, "width_of_hyperbolic_range_eV": 0.0, "absorption_of_a_small_sphere_in_water_um2_per_um3": {"400 to 700 nm": 22, "700 to 1350 nm": 6.1}, "mean_interband_ε2_from_800_to_2500_nm": 37}, "structure": {"cell": {"a": 3.192, "c": 16.054}, "sites": [["Sc", "1a", 0, 0, 0], ["Sc", "2g", 0, 0, 0.2018], ["Sc", "2g", 0, 0, 0.4034], ["Ni", "1d", 0.5, 0.5, 0.5], ["Rh", "2h", 0.5, 0.5, 0.101], ["Rh", "2h", 0.5, 0.5, 0.303]], "relaxed_in": "r²SCAN", "starting_structure": "a calculated one from the Open Quantum Materials Database"}, "ground_state": {"method": "r²SCAN", "program": "dft", "energy_above_hull_meV_per_atom": 7, "magnetic_order": "none"}, "notes_on_the_results": {"notes": ["The free electrons' plasma energy is 4.35 eV (3.9 across c and 5.1 along c). The plasmon is given for light polarised along c, where the crystal conducts best. That polarisation's ε₁ first rises through zero at 2.34 eV, but with an ε₂ of 6.6 that is too damped to count as a plasmon. The lowest zero that is sharp, or has little loss, is the plasmon at 11.20 eV.", "Up to 8 eV, the mean ε₂ of the transitions between bands has a local peak of 21 at 4.4 eV. For light polarised along c, the ε₂ of the transitions between bands is already over 1 at 0.3 eV, the lowest energy that is looked at, so no onset is given. A clear window, in which it stays under 1 just above the plasmon, is looked for only where the plasmon lies under 5 eV.", "Between 0.5 and 5 eV, a small sphere of it in water absorbs with its most prominent peak at 2.24 eV, where its cross-section for each volume is 31 μm² per μm³ and ε is −1.5 + 7.0i. By 5 eV that cross-section has risen further, to 39. The sphere's plasmon needs ε₁ near −3.5 and a small ε₂.", "From 4.45 eV to 4.54 eV, ε₁ is negative for one polarisation and positive for another. But to count as hyperbolic it has to be larger in size than ε₂ in both, and no such range is 0.05 eV wide. Within that stretch it comes nearest at 4.50 eV, where ε is −1.3 + 21i across c and 1.3 + 21i along c."]}, "run_times": {"this_property": ["r²SCAN single point with independent-particle optics (10 atoms, 392 k-points, 173 bands, k·p interpolation between the k-points): 2.2 min on 4 vCPUs (AMD EPYC)."]}}